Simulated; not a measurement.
{"formula": "CuInCr4Se8", "space_group": "F-43m", "property": "infrared spectrum", "method": {"name": "r²SCAN+U (U = 1 eV on Cr), from the harmonic vibrations at Γ and the Born charges, with those charges from Berry phases, and with the electronic permittivity in HSE06", "program": "dft", "known_error": "In our tests of r²SCAN on 200 measured infrared and Raman lines of 41 crystals, half of the frequencies were within 1.6% and nine in ten within 7%, soft ones worst, but no intensity was compared with a measurement; none of those tests was on a magnet or was in r²SCAN+U."}, "notes": ["By symmetry, the optical modes are 3A1 + 3E, seen in Raman spectra alone; 7T2, seen in both Raman and infrared spectra; and 3T1, seen in neither.", "Only a few kinds of bond are examined in naming a mode's motion, so it may also stretch others.", "The lines are at their harmonic, transverse frequencies. Stability away from Γ wasn't calculated. Intensities are areas, averaged over directions and for a mole of the formula as it's written. A relative one has the largest as 100, and is null where symmetry forbids the line. Only the main shares of the kinetic energy are given.", "The remaining notes are on the crystal's structure and ground state.", "r²SCAN can choose the wrong magnetic order, or give one to a crystal that really has none."], "caution": "The crystal's structure or ground state is in some doubt; see the notes after the results.", "values": {"infrared_active_lines": 7, "strongest_line_cm-1": 265, "its_intensity_km_per_mol": 1529, "total_intensity_km_per_mol": 1872, "highest_polar_longitudinal_frequency_cm-1": 288, "lines": [{"frequency_cm-1": 87, "symmetry": "T2", "relative_intensity": 2, "raman_active": true, "kinetic_energy": "In 49%, Se 41%"}, {"frequency_cm-1": 94, "symmetry": "T1", "relative_intensity": null, "raman_active": false, "kinetic_energy": "Se 73%, Cr 27%"}, {"frequency_cm-1": 95, "symmetry": "T2", "relative_intensity": 0, "raman_active": true, "kinetic_energy": "Cu 68%, Se 25%"}, {"frequency_cm-1": 139, "symmetry": "T1", "relative_intensity": null, "raman_active": false, "kinetic_energy": "Se 100%"}, {"frequency_cm-1": 146, "symmetry": "E", "relative_intensity": null, "raman_active": true, "kinetic_energy": "Se 86%"}, {"frequency_cm-1": 148, "symmetry": "E", "relative_intensity": null, "raman_active": true, "kinetic_energy": "Se 90%"}, {"frequency_cm-1": 159, "symmetry": "T2", "relative_intensity": 0, "raman_active": true, "kinetic_energy": "Se 71%, Cu 22%", "motion": "stretches Cu–Se"}, {"frequency_cm-1": 176, "symmetry": "T2", "relative_intensity": 4, "raman_active": true, "kinetic_energy": "Se 87%"}, {"frequency_cm-1": 202, "symmetry": "A1", "relative_intensity": null, "raman_active": true, "kinetic_energy": "Se 94%"}, {"frequency_cm-1": 227, "symmetry": "T2", "relative_intensity": 10, "raman_active": true, "kinetic_energy": "Se 66%, In 30%"}, {"frequency_cm-1": 231, "symmetry": "A1", "relative_intensity": null, "raman_active": true, "kinetic_energy": "Se 98%"}, {"frequency_cm-1": 233, "symmetry": "E", "relative_intensity": null, "raman_active": true, "kinetic_energy": "Cr 76%, Se 24%", "motion": "stretches Cr–Se"}, {"frequency_cm-1": 240, "symmetry": "T1", "relative_intensity": null, "raman_active": false, "kinetic_energy": "Cr 73%, Se 27%", "motion": "stretches Cr–Se"}, {"frequency_cm-1": 265, "symmetry": "T2", "relative_intensity": 100, "raman_active": true, "kinetic_energy": "Cr 75%, Se 24%", "motion": "stretches Cr–Se"}, {"frequency_cm-1": 285, "symmetry": "T2", "relative_intensity": 6, "raman_active": true, "kinetic_energy": "Cr 77%, Se 23%", "motion": "stretches Cr–Se"}, {"frequency_cm-1": 292, "symmetry": "A1", "relative_intensity": null, "raman_active": true, "kinetic_energy": "Cr 91%", "motion": "stretches Cr–Se"}]}, "structure": {"cell": {"a": 10.637}, "sites": [["Cu", "4a", 0, 0, 0], ["In", "4c", 0.25, 0.25, 0.25], ["Cr", "16e", 0.6295, 0.6295, 0.6295], ["Se", "16e", 0.3892, 0.3892, 0.3892], ["Se", "16e", 0.8667, 0.8667, 0.8667]], "relaxed_in": "r²SCAN", "starting_structure": "a calculated one from the Materials Project"}, "ground_state": {"method": "r²SCAN", "program": "dft", "energy_above_hull_meV_per_atom": 0, "magnetic_order": "ferromagnetic"}, "notes_on_the_results": {"notes": ["In r²SCAN the gap is under 0.3 eV, so the crystal was relaxed again in r²SCAN+U, with a U of 1 eV on Cr. These results are for that crystal, and the structure that is given is the one from which it began. The new cell is 0.8% larger, and its gap on the k-mesh is 0.30 eV. In our tests HSE06's electronic permittivity was 5% below the measured one in MnO, and 7 to 25% below PBEsol+U's in four oxides.", "The Born charges, as means over directions and each element's atoms, are 0.74 for Cu, 3.10 for In, 1.87 for Cr and −1.41 for Se. A line's dipole needn't follow from the mean Born charges, since their principal values run from 1.26 to 3.08 for Cr and from −2.16 to −0.77 for Se. A flat surface's strongest phonon polariton, at which the permittivity is −1, lies at 278 cm⁻¹.", "The remaining notes are on the crystal's structure and ground state.", "The gap depends on the magnetic order: on the k-points of the final runs in r²SCAN, an order with opposed spins at +7.5 meV per Cr has a gap about 0.6 eV wider than the given order's.", "Calculated moments can open a gap as narrow as this crystal's in one that is really a metal, as r²SCAN's do in TaSe₂, though a real gap may also be wider."]}, "run_times": {"this_property": ["r²SCAN+U single point, 14 runs (14 atoms, spin-polarised): from 10 s (16 k-points, light settings) to 35 s (3×3×3 k-mesh) on 4 vCPUs (AMD EPYC), summing to 5.2 min.", "r²SCAN+U search for the lowest filling of the orbitals, 2 runs (14 atoms, 2×2×2 k-mesh, spin-polarised, light settings): 14 to 15 s each on 4 vCPUs (AMD EPYC).", "r²SCAN+U relaxation (14 atoms, 4×4×4 k-mesh, spin-polarised, 4 steps): 17 s on 16 vCPUs (AMD EPYC).", "r²SCAN+U single point with band energies (14 atoms, 5×5×5 k-mesh, bands at 33 k-points, spin-polarised): 19 s on 16 vCPUs (AMD EPYC).", "r²SCAN+U single point with band energies, 2 runs (14 atoms, 5×5×5 k-mesh, bands at 2 k-points, spin-polarised): 29 s each on 4 vCPUs (AMD EPYC).", "r²SCAN+U finite-difference Γ-point phonons with their ground state (14 atoms, 5×5×5 k-mesh, spin-polarised): 4.6 min on 16 vCPUs (AMD EPYC).", "r²SCAN+U single point with Berry-phase polarisation, 9 runs (14 atoms, 5×5×5 k-mesh, spin-polarised): 54 s to 2.4 min each on 16 vCPUs, summing to 18 min.", "HSE06 single point (14 atoms, 3×3×3 k-mesh, spin-polarised): 1.9 min on 16 vCPUs (AMD EPYC).", "HSE06 DFPT permittivity and Born charges with their ground state (14 atoms, 3×3×3 k-mesh, 6×6×6 k-mesh for the field's response in a reduced basis, 2×2×2 k-mesh for the exact exchange in that response, spin-polarised): 20 min on 32 vCPUs (AMD EPYC).", "Together these used 18 vCPU-hours."]}}